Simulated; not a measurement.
{"formula": "GaAl3O6", "space_group": "P-1", "property": "band gap", "method": {"name": "HSE06, without phonons or spin–orbit coupling, but for the values that name the coupling", "program": "dft"}, "notes": ["Coordinates of k are in the reciprocal axes of the conventional cell."], "structure": {"cell": {"a": 5.67, "b": 5.864, "c": 6.13, "alpha": 76.17, "beta": 76.28, "gamma": 89.99}, "sites": [["Ga", "2i", 0.2041, 0.2051, 0.181], ["Al", "2i", 0.2035, 0.7043, 0.1822], ["Al", "2i", 0.3173, 0.0799, 0.6822], ["Al", "2i", 0.3179, 0.579, 0.6813], ["O", "2i", 0.1093, 0.3299, 0.6803], ["O", "2i", 0.1165, 0.8329, 0.6678], ["O", "2i", 0.2577, 0.5078, 0.003], ["O", "2i", 0.2586, 0.9907, 0.0034], ["O", "2i", 0.433, 0.6613, 0.3453], ["O", "2i", 0.4389, 0.1643, 0.3518]], "relaxed_in": "r²SCAN", "starting_structure": "an ordered model of a disordered alloy, made by putting other elements into a structure from the Materials Project or the Crystallography Open Database and relaxing it with the learned potential PET-OMat"}, "values": {"band_gap_eV": 5.77, "gap_type": "indirect", "valence_top_at": "zone-boundary point k = (0.5, 0, 0.5)", "conduction_bottom_at": "Γ", "least_direct_gap_eV": 5.93, "least_direct_gap_at": "Γ", "band_gap_with_spin_orbit_eV": 5.77}, "measured": ["Measured on Al3GaO6 (alloy, R-3c): band gap 7.88 eV (film, XPS energy-loss onset)."], "ground_state": {"method": "r²SCAN", "program": "dft", "energy_above_hull_meV_per_atom": 12, "band_gap_eV": 4.65, "magnetic_order": "none"}, "notes_on_the_results": {"notes": ["Spin–orbit coupling doesn't change the gap in r²SCAN on this structure, and so is taken not to change HSE06's."], "on_the_method": {"known_error": "In our tests on crystals other than halides to which it gave 4 to 6 eV, HSE06 missed 14 measured band gaps by 0.4 eV on average, nearly always too narrow, and 28 edges of absorption by as much, either way."}}, "run_times": {"this_property": ["HSE06 single point with band energies (20 atoms, 36 k-points, bands at 6 k-points): 21 s on 16 vCPUs (AMD EPYC).", "r²SCAN+SOC single point with band energies (20 atoms, 48 k-points, with a search for the band edges over many further k-points): 13 s on 16 vCPUs (AMD EPYC).", "Together these used 9.1 vCPU-minutes.", "Of these, the runs added for a study of the band edges with spin–orbit coupling (methods run: r²SCAN+SOC) used 3.5 vCPU-minutes.", "A calculation may also rest on runs that weren't added for it."]}}